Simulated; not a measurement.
{"formula": "BaMo2TeO9", "space_group": "P2_1", "property": "Seebeck coefficient against doping and temperature", "of": {"carriers": "electrons"}, "method": {"name": "Boltzmann equation at a constant relaxation time, on HSE06's bands with spin–orbit coupling, as our own script fitted them to its levels and r²SCAN's", "program": "The DFT code and BoltzTraP2 26.3.1", "known_error": "In our only tests with gaps over 1 eV in r²SCAN, on three oxides and TiCoSb, whose gaps reach 2.2 eV, it fell short of all 14 measured coefficients, typically by a third."}, "notes": ["BoltzTraP2 interpolated the bands from 111 k-points that symmetry leaves distinct, and misses further points near the edges by about 2 meV.", "Each mass is that of one parabolic band with as many electrons and the same conductivity or Seebeck coefficient.", "The values without an axis are for grains of all orientations side by side. In so low a symmetry the axes are the conductivity's principal ones, which are found anew at each doping and temperature.", "While one sign of carrier conducts, the coefficient depends on how the relaxation time changes with energy, and not on its length. The second set of values has scattering in proportion to the density of states, which in doped crystals missed measurements by more, nearly always falling short, and sometimes had the wrong sign.", "Doping only moves the Fermi level in the static crystal's bands, which is crude at 10²¹ per cm³. Phonon drag and polarons are left out, and whether the crystal can be so doped or so heated isn't calculated.", "The remaining notes are on the crystal's structure and ground state.", "In a wide-gap oxide of Ti, V, Nb, Ta, Mo or W, the gap in r²SCAN is typically 0 to 15% below the measured edge of absorption, by our tests."], "caution": "Some of these results are doubtful; see the notes after them.", "structure": {"cell": {"a": 5.566, "b": 7.488, "c": 8.852, "beta": 90.74}, "sites": [["Ba", "2a", 0.2221, 0, 0.4333], ["Mo", "2a", 0.2759, 0.5273, 0.2719], ["Mo", "2a", 0.2893, 0.7065, 0.8254], ["Te", "2a", 0.1168, 0.2682, 0.9227], ["O", "2a", 0.0029, 0.1492, 0.6947], ["O", "2a", 0.0393, 0.4864, 0.8312], ["O", "2a", 0.0484, 0.3492, 0.1289], ["O", "2a", 0.2103, 0.6868, 0.0578], ["O", "2a", 0.211, 0.7237, 0.6343], ["O", "2a", 0.2737, 0.3727, 0.4183], ["O", "2a", 0.4716, 0.9081, 0.8566], ["O", "2a", 0.4844, 0.0495, 0.171], ["O", "2a", 0.4823, 0.6845, 0.3363]], "relaxed_in": "r²SCAN", "starting_structure": "a measured one from the Crystallography Open Database"}, "values": {"net_doping_per_cm3": [1e+18, 1e+19, 1e+20, 1e+21], "seebeck_coefficient_microvolt_per_K": {"300 K": [-778, -580, -383, -190], "600 K": [-813, -614, -416, -213], "900 K": [-820, -622, -423, -219]}, "seebeck_coefficient_with_scattering_by_density_of_states_microvolt_per_K": {"300 K": [-713, -515, -322, -166], "600 K": [-815, -616, -419, -225], "900 K": [-833, -635, -436, -236]}, "seebeck_coefficient_by_axis_microvolt_per_K": {"best conducting": {"300 K": [-770, -571, -374, -184], "600 K": [-806, -608, -409, -207], "900 K": [-829, -631, -432, -228]}, "second": {"300 K": [-801, -602, -405, -210], "600 K": [-828, -629, -430, -227], "900 K": [-814, -616, -417, -213]}, "third": {"300 K": [-750, -552, -354, -155], "600 K": [-781, -583, -384, -180], "900 K": [-802, -604, -405, -203]}}, "conductivity_over_relaxation_time_1e18_per_ohm_m_s": {"300 K": [0.0034, 0.034, 0.34, 3.2], "600 K": [0.0026, 0.026, 0.26, 2.5], "900 K": [0.0021, 0.021, 0.21, 2.0]}, "conductivity_over_relaxation_time_by_axis_1e18_per_ohm_m_s": {"best conducting": {"300 K": [0.0051, 0.051, 0.5, 4.6], "600 K": [0.0036, 0.036, 0.36, 3.4], "900 K": [0.0028, 0.028, 0.28, 2.7]}, "second": {"300 K": [0.0038, 0.038, 0.38, 3.8], "600 K": [0.0034, 0.034, 0.33, 3.3], "900 K": [0.0028, 0.028, 0.28, 2.6]}, "third": {"300 K": [0.0014, 0.014, 0.14, 1.2], "600 K": [0.00082, 0.0082, 0.082, 0.73], "900 K": [0.00058, 0.0058, 0.058, 0.52]}}, "fermi_level_above_the_conduction_band_bottom_eV": {"300 K": [-0.17, -0.11, -0.05, 0.02], "600 K": [-0.39, -0.27, -0.15, -0.03], "900 K": [-0.63, -0.45, -0.27, -0.08]}, "conductivity_mass_in_electron_masses": {"300 K": [8.2, 8.2, 8.3, 8.8], "600 K": [11, 11, 11, 11], "900 K": [14, 14, 14, 14]}, "seebeck_mass_in_electron_masses": {"300 K": [9.1, 9.1, 9.1, 8.8], "600 K": [5.9, 5.9, 5.9, 5.4], "900 K": [4.2, 4.2, 4.1, 3.8]}, "highest_power_factor_over_relaxation_time_1e10_W_per_m_K2_s": {"300 K": 12, "600 K": 11, "900 K": 9.4}, "doping_at_that_power_factor_per_cm3": {"300 K": 1e+21, "600 K": 1e+21, "900 K": 1e+21}, "seebeck_coefficient_at_that_power_factor_microvolt_per_K": {"300 K": -190, "600 K": -213, "900 K": -219}, "gap_of_these_bands_eV": 4.07}, "ground_state": {"method": "r²SCAN", "program": "dft", "energy_above_hull_meV_per_atom": 4, "magnetic_order": "none"}, "notes_on_the_results": {"notes": ["The electrons are so heavy that they may hop rather than move in bands, which the calculation assumes.", "The bands are r²SCAN's, corrected by a fit to HSE06's own levels at 48 k-points. Near the edges the fit misses a point that is left out of it by about 14 meV, on average.", "The bands have a gap of 4.07 eV, against a gap of 3.13 eV in r²SCAN with spin–orbit coupling.", "Within 0.3 eV of their bottom, the conduction bands have minima at Γ (one valley), at the zone-boundary point k = (0.5, 0.5, −0.5) (one valley, shared by 3 bands of one spin, 0.03 eV higher) and at Γ (one valley, 0.05 eV higher). Here k is in the reciprocal axes of the conventional cell. Near the valence band's top the fit misses one of HSE06's own levels by 48 meV. Valleys with a barrier of under 15 meV between them count as one. Where the coupling parts the spins, a valley that is named for a point may lie beside it.", "The highest power factor is sought among the dopings of 10¹⁷ to 10²¹ per cm³ that give the coefficient the carriers' own sign, and leave the Fermi level within 0.5 eV of the gap. At 300, 600 and 900 K it is still rising at one of those limits."]}, "run_times": {"this_property": ["r²SCAN+SOC single point with band energies, 5 runs (26 atoms, 24 k-points): from 22 s (bands at 6 k-points) to 66 s (bands at 48 k-points) on 16 vCPUs (AMD EPYC), summing to 4.2 min.", "Gaussian-process model of a hybrid's correction to the bands, 4 runs: 1 to 5 s each on 4 vCPUs, summing to 11 s.", "HSE06+SOC single point with band energies, 6 runs (26 atoms, 12 k-points, light settings): from 1.8 min (bands at 6 k-points) to 2.8 min (bands at 9 k-points) on 32 vCPUs (AMD EPYC), summing to 13 min.", "BoltzTraP2, band interpolation and Boltzmann transport (26 atoms, 50 bands, 111 irreducible k-points): 12 s on 4 vCPUs (AMD EPYC).", "BoltzTraP2, band interpolation and search for valleys (26 atoms, 50 bands, 111 irreducible k-points): 3 s on 4 vCPUs (AMD EPYC).", "Together these used 8.3 vCPU-hours."]}}